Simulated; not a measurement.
{"formula": "RbTlMoBr6", "space_group": "P-31c", "property": "effective masses", "method": {"name": "r²SCAN+U+rVV10 without spin–orbit coupling or phonons, as the bare bands' conductivity masses, averaged over each edge's carriers at 300 K", "program": "The DFT code and BoltzTraP2 26.3.1"}, "notes": ["A carrier's mass is the harmonic mean over directions.", "The distance to the next band is the least at one k-point, among the states within 0.1 eV of the edge.", "A density-of-states mass is that of one band with both spins which would hold as many carriers.", "Spin–orbit coupling on its heavy atoms can change the masses markedly.", "The moments are held in their order, which a real crystal may have lost at 300 K. Another order, even of nearly the same energy, can halve or double a heavy mass.", "These masses can depend strongly on the U, and with the same U two codes differed by a quarter in one of our tests. Real carriers in such a crystal may hop as small polarons, which are left out.", "Coordinates of k are in the reciprocal axes of the conventional cell.", "The remaining notes are on the crystal's structure and ground state.", "r²SCAN+U+rVV10 can choose the wrong magnetic order, or give one to a crystal that really has none."], "caution": "Some of these results are doubtful; see the notes after them.", "structure": {"cell": {"a": 7.348, "c": 13.974}, "sites": [["Rb", "2b", 0, 0, 0], ["Tl", "2c", "1/3", "2/3", 0.25], ["Mo", "2d", "2/3", "1/3", 0.25], ["Br", "12i", 0.039, 0.3863, 0.6405]], "relaxed_in": "r²SCAN+U+rVV10 (U = 2.7 eV on Mo)", "starting_structure": "a calculated one from the Alexandria database"}, "values": {"electron_mass_mₑ": 5.3, "electron_masses_by_direction_mₑ": {"in the ab plane": 5.3, "along c": 5.4}, "electron_density_of_states_mass_mₑ": 1.8, "effective_density_of_conduction_states_at_300_K_per_cm3": 6.3e+19, "conduction_bottom_at": "Γ", "distance_to_the_next_conduction_band_of_its_spin_eV": 0.0, "distance_to_the_conduction_bottom_of_the_other_spin_eV": 2.78, "hole_mass_mₑ": 15, "hole_masses_by_direction_mₑ": {"in the ab plane": 12, "along c": 31}, "hole_density_of_states_mass_mₑ": 12, "effective_density_of_valence_states_at_300_K_per_cm3": 1.1e+21, "valence_top_at": "near k = (0.2, 0.2, 0)", "distance_to_the_next_valence_band_of_its_spin_eV": 0.0, "distance_to_the_valence_top_of_the_other_spin_eV": 0.67}, "ground_state": {"method": "r²SCAN+U+rVV10", "program": "dft", "energy_above_hull_meV_per_atom": 68, "magnetic_order": "ferromagnetic", "kind_of_order_is_decided_in_this_method": false}, "notes_on_the_results": {"notes": ["The gap of these bands, 0.55 eV, is well under HSE06's, 1.05, so their edges may be other states than the real ones, or have other shapes.", "The remaining notes are on the crystal's structure and ground state.", "The magnetic order is undecided, since the lowest states are too close to rank with confidence.", "The gap depends on the order: in r²SCAN+U+rVV10 and on the same k-points, another state, with opposed spins and no net moment, has a gap that is 0.10 eV wider.", "The gap in r²SCAN+U+rVV10 may be too narrow, but a U on Mo or W can also open a gap in a crystal that is really a metal."], "on_the_method": {"known_error": "We have no test on magnets or on bands as narrow as its electrons' and holes', whose masses depend strongly on the functional and the U, and whose real carriers often hop as small polarons."}}, "run_times": {"this_property": ["r²SCAN+U+rVV10 single point with band energies, 6 runs (18 atoms, 75 k-points, spin-polarised): from 17 s (bands at 1 k-point) to 2.3 min (bands at 320 k-points) on 16 vCPUs (Intel Xeon), summing to 6.2 min.", "BoltzTraP2, band interpolation and Boltzmann transport (18 atoms, 4 bands, 80 irreducible k-points): 3 s on 4 vCPUs (Intel Xeon).", "Together these used 1.7 vCPU-hours."]}}